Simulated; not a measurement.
{"formula": "EuTeO4", "space_group": "P2", "property": "orbital make-up of the electronic states", "method": {"name": "r²SCAN, with Löwdin's projections of the states", "program": "our DFT code", "known_error": "In our tests on 61 crystals, our DFT code and VASP agreed within 0.05 eV on a centre and 1 point on a share nine times in ten, but another choice of orbitals often changes a share by 10 to 60% of itself, and typically moves a centre by 0.1 eV, or by 0.3 for an early metal's d and 0.7 for a metal's p."}, "notes": ["Our DFT code projects the states on free atoms' orbitals, made orthogonal by Löwdin's method, and our own script averages over energy, so counts and shares are approximate.", "A shell's centre is the mean energy of the middle 80% of its filled states, over all its element's atoms, and its marks are the means around their 10% and 90% points. Its count includes its share of the bonds, so a formally empty shell has one too.", "What a shell has below the lowest energy that is counted, as in the 2s bands of N, O and F, is left out, so its count can be short.", "Energies are from the Fermi level, and states are counted down to −12 eV, or −17 for Te 5s. A shell may have gaps between its marks, so its centre is a mean and needn't be a level. Weight in a distant band can pull a mark far out, and the centre too.", "Densities of states are of both spins, and are converged to about 5%, except beside narrow peaks and in dips. Those at the Fermi level are averaged over about 0.1 eV, so beside a steep edge they take in its tail.", "The rest of the states lies in shells that aren't named, such as most elements' outer s, or in no orbital, as between the atoms. Most metals' empty p shells aren't projected on, so their neighbours' counts and shares take in part of that weight.", "The d shell of Eu is wide enough to take in part of the neighbours' states, so its weight in the filled states and at the Fermi level can be too high.", "These states are calculated without spin–orbit coupling, which would split Eu 4f and Te 5p.", "The remaining notes are on the crystal's structure and ground state.", "r²SCAN can make the volume of a compound of divalent Eu 5% too small. It also binds trivalent Eu too weakly, by about 0.6 eV for each Eu atom beyond its usual error, in our test against measurement.", "r²SCAN can choose the wrong magnetic order in a metal."], "caution": "The crystal's structure or ground state is in some doubt; see the notes after the results.", "values": {"filled_shells": {"Eu 5d": {"electrons_per_atom": 0.9, "centre_eV": -4.38, "lower_mark_eV": -7.1, "upper_mark_eV": -2.8}, "Eu 4f": {"electrons_per_atom": 6.5, "centre_eV": -0.82, "lower_mark_eV": -1.4, "upper_mark_eV": -0.4}, "Te 5s": {"electrons_per_atom": 1.0, "centre_eV": -10.07, "lower_mark_eV": -11.9, "upper_mark_eV": -0.9}, "Te 5p": {"electrons_per_atom": 1.4, "centre_eV": -6.65, "lower_mark_eV": -7.6, "upper_mark_eV": -4.7}, "O 2p": {"electrons_per_atom": 4.9, "centre_eV": -4.0, "lower_mark_eV": -7.1, "upper_mark_eV": -2.5}}, "states_at_the_fermi_level_per_eV_per_atom": 0.72, "mean_states_per_eV_per_atom_in_ranges_from_the_fermi_level": {"−1.5 to 0 eV": 0.78, "−0.3 to 0 eV": 0.32, "0 to 0.3 eV": 0.32, "0 to 1.5 eV": 0.11}, "shares_at_the_fermi_level_percent": {"Eu 4f": 89, "O 2p": 7, "Te 5s": 2, "Te 5p": 1, "the rest": 2}, "states_at_the_fermi_level_per_eV_per_atom_of_its_element": {"Eu 5d": 0.017, "Eu 4f": 3.83, "Te 5s": 0.073, "Te 5p": 0.023, "O 2p": 0.077}}, "structure": {"cell": {"a": 5.262, "b": 12.783, "c": 5.342, "beta": 90.07}, "sites": [["Eu", "1a", 0, 0, 0], ["Eu", "1b", 0, 0.325, 0.5], ["Eu", "1c", 0.5, 0.4941, 0], ["Eu", "1d", 0.5, 0.821, 0.5], ["Te", "1a", 0, 0.736, 0], ["Te", "1b", 0, 0.5891, 0.5], ["Te", "1c", 0.5, 0.2307, 0], ["Te", "1d", 0.5, 0.084, 0.5], ["O", "2e", 0.1933, 0.4849, 0.3377], ["O", "2e", 0.1994, 0.7035, 0.329], ["O", "2e", 0.2194, 0.8405, 0.8673], ["O", "2e", 0.2341, 0.6093, 0.7714], ["O", "2e", 0.2611, 0.211, 0.2656], ["O", "2e", 0.2805, 0.9792, 0.367], ["O", "2e", 0.3009, 0.1162, 0.8291], ["O", "2e", 0.3117, 0.3352, 0.8319]], "relaxed_in": "r²SCAN", "starting_structure": "a guess, made by putting other elements into another crystal's structure, and relaxing or resizing it with learned potentials"}, "ground_state": {"method": "r²SCAN", "program": "our DFT code", "energy_above_hull_meV_per_atom": 78, "magnetic_order": "ferromagnetic", "kind_of_order_is_decided_in_this_method": false}, "notes_on_the_results": {"notes": ["Within 1.5 eV of the Fermi level the density of states, per eV and atom and averaged over about 0.1 eV, is highest (1.95) at −0.60 eV. It stays above half of that from −0.72 to −0.48 eV. Within 1.5 eV of the Fermi level it is lowest (0.000) at +1.30 eV.", "The remaining notes are on the crystal's structure and ground state.", "The crystal's structure is within 0.1 Å of space group P2_12_12.", "The crystal's relaxation began in space group Pbcn with 24 atoms in the primitive cell, and didn't keep that symmetry.", "Its Eu has a moment of about 6 μB, which marks it as trivalent, or nearly so. The real trivalent ion has no moment in its ground state, since its orbital moment, which is left out here, cancels its spin. r²SCAN also puts its one empty majority-spin 4f level at or just above the Fermi level, which closes any real gap or makes it far too narrow.", "The magnetic order is undecided, since an order that lay near or below parallel spins in rougher runs has no final run on this structure.", "r²SCAN puts europium's filled 4f states too high, which often closes a gap, and then makes its magnetic order unreliable. In that functional the crystal's electrons nearly fill whole bands, so the real one may well be a semiconductor."]}, "run_times": {"this_property": ["Our DFT code, r²SCAN single point with density of states (24 atoms, 147 k-points, 936-point k-mesh for the density of states, spin-polarised): 34 min on 16 vCPUs (Intel Xeon)."]}}